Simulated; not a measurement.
{"formula": "BaMnO3", "space_group": "P6_3/mmc", "property": "the band gap in LAK, TASK, mTASK or HLE17, semilocal stand-ins for a hybrid", "method": {"name": "a meta-GGA made for gaps, starting from the crystal as relaxed in r²SCAN+U (U = 1.7 eV on Mn)", "program": "VASP 6.6.1", "settings": {"functional": "TASK"}, "run_in": "TASK", "in_general": "Each meta-GGA is self-consistent on the ground state's structure and magnetic order, without spin–orbit coupling. In our tests against measured gaps, mean errors for s–p semiconductors and wide-gap insulators were: TASK +0.1 and −0.5 eV, mTASK +0.4 and +0.5, LAK −0.2 and −2.4, HLE17 −0.3 and −1.7, and r²SCAN −0.6 and −2.5. All were low for oxides with empty d shells, and TASK averaged −0.7 in oxides and fluorides. VASP gives the levels, and our own scripts find the band edges. Any check in GPAW calls Libxc through a wrapper of our own for LAK and HLE17, and makes some of its PAW files afresh."}, "structure": {"cell": {"a": 5.715, "c": 4.842}, "sites": [["Ba", "2c", "1/3", "2/3", 0.25], ["Mn", "2a", 0, 0, 0], ["O", "6h", 0.8517, 0.7034, 0.25]], "relaxed_in": "r²SCAN+U (U = 1.7 eV on Mn)", "starting_structure": "a calculated one from the Materials Project"}, "values": {"band_gap_in_TASK_in_eV": 2.73, "excess_of_the_least_direct_gap_over_the_band_gap_in_TASK_in_eV": 0.03}, "notes_on_the_results": {"notes": ["Band gap in TASK, by VASP, on the structure and in the magnetic order that r²SCAN+U gave: 2.73 eV, indirect. The least direct gap is 2.76 eV. That is in the zone of the magnetic cell, which is twice as large as the crystal's primitive cell and folds its bands.", "Band gap in r²SCAN+U itself, by our DFT code in the ground state: 2.75 eV, direct.", "Moments within atomic spheres in TASK: Mn 2.63 μB (r²SCAN+U has 2.54)."]}, "run_times": {"this_calculation": ["VASP, TASK ground state and band-edge search, including its r²SCAN start (20 atoms, 36 k-points, spin-polarised): 21 min on 16 vCPUs (Intel Xeon)."]}}